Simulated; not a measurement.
{"formula": "ZnV2O2F8", "space_group": "P-1", "property": "dielectric response", "method": {"name": "r²SCAN perturbation theory for the field, and r²SCAN+rVV10 finite displacements for the vibrations, at 0 K", "program": "dft", "known_error": "In our tests against measurements, in r²SCAN, electronic permittivities under 5, in transition metals' compounds, were typically 10% off (4 crystals), and static ones under 20 were 4% off (85, mostly measured at room temperature)."}, "notes": ["The indices and the reflectance, at normal incidence, hold well below the gap and above the vibrations, and the polarisability is by Clausius and Mossotti's relation. A single permittivity is a mean over directions, and the single index and the reflectance follow from the mean electronic permittivity. The principal indices are listed lowest first, and the birefringence is their spread.", "Tensors have x along a and y in the plane of a and b, and a Born tensor is that of the atom at its site's listed position, with a row for each direction of the field. An element's sites are numbered in the structure's order.", "The listed frequencies are harmonic, at Γ and transverse, with each degenerate set given once. Stability away from Γ wasn't calculated.", "The remaining notes are on the crystal's structure and ground state.", "In our tests on thirteen oxides of pentavalent V, the gap in r²SCAN was from 13% narrower than the measured one to 30% wider, and more often wider."], "caution": "The crystal's structure or ground state is in some doubt; see the notes after the results.", "structure": {"cell": {"a": 5.179, "b": 5.351, "c": 6.692, "alpha": 78.01, "beta": 80.04, "gamma": 74.88}, "sites": [["Zn", "1a", 0, 0, 0], ["V", "2i", 0.3657, 0.3536, 0.2285], ["O", "2i", 0.3658, 0.301, 0.4651], ["F", "2i", 0.1, 0.6567, 0.1935], ["F", "2i", 0.1221, 0.1752, 0.195], ["F", "2i", 0.3702, 0.9283, 0.8461], ["F", "2i", 0.3895, 0.4503, 0.8652]], "relaxed_in": "r²SCAN+rVV10", "starting_structure": "a guess, made by putting other elements into another crystal's structure, and relaxing or resizing it with learned potentials"}, "values": {"static_permittivity": 5.73, "electronic_permittivity": 2.54, "ionic_permittivity": 3.19, "refractive_index": 1.59, "principal_refractive_indices": [1.578, 1.59, 1.612], "birefringence": 0.034, "reflectance_below_the_gap": 0.052, "electronic_polarisability_Å3_per_formula_unit": 14.1, "static_permittivity_tensor": [[6.28, -0.77, -0.1], [-0.77, 7.05, -0.11], [-0.1, -0.11, 3.87]], "electronic_permittivity_tensor": [[2.54, -0.04, -0.01], [-0.04, 2.57, -0.01], [-0.01, -0.01, 2.51]], "born_charges_e": [{"site": "Zn", "mean": 2.69, "tensor": [[2.83, -0.07, 0.48], [-0.32, 2.99, 0.14], [-0.12, 0, 2.24]]}, {"site": "V", "mean": 3.83, "tensor": [[3.96, -0.17, -0.43], [-0.05, 4.1, -0.19], [-0.1, -0.07, 3.42]]}, {"site": "O", "mean": -0.79, "tensor": [[-0.35, 0.02, -0.09], [0.02, -0.37, 0.03], [-0.2, 0.01, -1.63]]}, {"site": "F1", "mean": -1.13, "tensor": [[-0.97, 0.67, -0.19], [0.62, -1.78, 0.45], [-0.08, 0.35, -0.63]]}, {"site": "F2", "mean": -1.15, "tensor": [[-1.73, -0.73, -0.39], [-0.71, -1.14, -0.29], [-0.31, -0.26, -0.57]]}, {"site": "F3", "mean": -1.12, "tensor": [[-1.18, 0.62, 0.39], [0.68, -1.51, -0.43], [0.36, -0.28, -0.68]]}, {"site": "F4", "mean": -0.99, "tensor": [[-1.14, -0.37, 0.48], [-0.39, -0.8, 0.36], [0.39, 0.26, -1.02]]}], "infrared_active_frequencies_cm-1": [106, 119, 125, 169, 190, 203, 242, 260, 290, 301, 339, 356, 390, 493, 574, 608, 648, 1107], "permittivity_that_each_adds": [0.25, 0.31, 0.24, 0.15, 0.39, 0.47, 0.1, 0.04, 0.08, 0.23, 0.01, 0.04, 0.01, 0.03, 0.43, 0.24, 0.11, 0.05], "other_optical_frequencies_cm-1": [72, 108, 121, 152, 163, 186, 231, 235, 267, 334, 350, 357, 362, 464, 547, 628, 656, 1130], "highest_polar_longitudinal_frequency_cm-1": 1143}, "ground_state": {"method": "r²SCAN+rVV10", "program": "dft", "energy_above_hull_meV_per_atom": 0, "magnetic_order": "none"}, "notes_on_the_results": {"notes": ["Light that passes straight through the layers has indices of 1.583 and 1.612, which differ by 0.029.", "For a field straight across the layers the static permittivity is 3.87. Of the 3.19 that the ions add to the mean permittivity, 0.47 comes from the vibration at 203 cm⁻¹ (kinetic energy 53% F, 31% Zn and 14% O), 0.43 from that at 574 cm⁻¹ (62% F and 38% V) and 0.39 from that at 190 cm⁻¹ (38% Zn, 35% F, 16% V and 10% O). The lowest vibration that adds 0.1 or more is at 106 cm⁻¹ (78% F and 20% Zn), and adds 0.25. The polar vibrations' mean frequency, weighted by what each adds and taken over inverse squares, is 183 cm⁻¹.", "The lowest optical vibration's kinetic energy is 87% F and 11% O, and the highest one's 74% O and 26% V.", "The structure's symmetry forbids piezoelectricity.", "The remaining notes are on the crystal's structure and ground state.", "The crystal's relaxation moved far from the starting structure."]}, "run_times": {"this_property": ["r²SCAN+rVV10 finite-difference Γ-point phonons with their ground state (13 atoms, 60 k-points): 52 s on 16 vCPUs (AMD EPYC).", "r²SCAN DFPT permittivity and Born charges with their ground state (13 atoms, 60 k-points, further k-points of its own for the field's response): 17 s on 16 vCPUs (AMD EPYC).", "Together these used 18 vCPU-minutes."]}}